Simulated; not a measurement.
{"series": "Gases through monolayer h-BN with a ten-atom hole (two fused rings) whose 8 rim atoms each carry one H", "what_changes": "the gas", "about": "These values are gathered from the members' own records, and the series may have further members that aren't given here. A pair of members is compared in the methods that have both. The methods disagree on it if two put it in opposite orders, each by more than any stated margin, and it's otherwise too close to tell if one is within that margin. Signs are counted likewise. A percentage is null where the mean size is within the margin. Agreement between methods doesn't show that they're right.", "quantities": [{"quantity": "the highest saddle on the lowest way through that was found, over the free gas and the empty sheet (negative where it's no barrier to a molecule that comes from the gas), in eV", "methods_and_checks": ["Plane-wave PAW DFT in VASP 6.6.1, on a neutral, free-standing sheet. r²SCAN+rVV10 (in TaS₂ and NbS₂, rev-vdW-DF2) relaxed the minima and paths, which the learned potential PET-MAD-S 1.6 proposed, and the other functionals are single points at its structures. Energies are static, with no zero-point terms. This kind missed four of its five marks against measurements, in r²SCAN+rVV10, one of them only for want of two rates. The barriers out of bilayer silica's cage for Ar, Kr and Xe are 1% under, 11% over and 22% over those that we infer from release temperatures on Ru (Zhong et al., Adv. Funct. Mater. 29, 1806583), so their rise from Ar to Xe is 57% too steep. Ten wells on graphene are 19% deeper in all than values scaled from graphite's, and neon's twice as deep. Three wells' heights are within 4%. Of twelve measured limits on rates through perfect sheets, ten are met, and for two we have no rate. We found no measured barrier for a known vacancy, boundary or hole, so those are unchecked. The search can miss a lower path or minimum. Eight random cases were searched again, harder and from another seed: seven gave the same within 2 meV, and one a top 16% higher. In cells 1.8 times as large, three cases on graphene and h-BN had tops and wells within 7%. The other functionals are at the main one's lattice constant, so part of their spread is strain. In graphene and h-BN, RPBE gains about 0.8 eV for each Å by which the sheet's bonds lengthen in all, which can be most of a low barrier, and rev-vdW-DF2 a third of that. On the chalcogenides that turns the relaxations' noise into up to 0.01 eV, or all of helium's well. "], "members": [{"member": "H₂", "note": "At the top the sheet's bonds are 0.15 Å longer in all than when it is empty. By a fit across our cases, that alone lowers RPBE+D3(0)'s value by about 0.1 eV, as the sheet isn't at its own lattice constant, so the spread here isn't that of the fully relaxed methods.", "r²SCAN+rVV10": 0.056, "HSE06+D3(BJ)": 0.063, "rev-vdW-DF2": 0.031, "RPBE+D3(0)": -0.062}, {"member": "He", "note": "At the top the sheet's bonds are 0.11 Å longer in all than when it is empty. By a fit across our cases, that alone lowers RPBE+D3(0)'s value by about 0.1 eV, as the sheet isn't at its own lattice constant, so the spread here isn't that of the fully relaxed methods.", "r²SCAN+rVV10": 0.061, "HSE06+D3(BJ)": 0.07, "rev-vdW-DF2": 0.032, "RPBE+D3(0)": -0.035}, {"member": "CH₄", "note": "At the top the sheet's bonds are 0.49 Å longer in all than when it is empty. By a fit across our cases, that alone lowers RPBE+D3(0)'s value by about 0.4 eV, as the sheet isn't at its own lattice constant, so the spread here isn't that of the fully relaxed methods.", "r²SCAN+rVV10": 0.36, "HSE06+D3(BJ)": 0.47, "rev-vdW-DF2": 0.28, "RPBE+D3(0)": 0.07}, {"member": "NH₃", "note": "In r²SCAN+rVV10 the top lies under the free gas, so it's a barrier only to a molecule that has settled in a well. Another proposed path gave no reliable top, and could be lower. At the top the sheet's bonds are 0.34 Å longer in all than when it is empty. By a fit across our cases, that alone lowers RPBE+D3(0)'s value by about 0.3 eV, as the sheet isn't at its own lattice constant, so the spread here isn't that of the fully relaxed methods.", "r²SCAN+rVV10": -0.06, "HSE06+D3(BJ)": 0.051, "rev-vdW-DF2": -0.075, "RPBE+D3(0)": -0.22}, {"member": "H₂O", "note": "In r²SCAN+rVV10 the top lies under the free gas, so it's a barrier only to a molecule that has settled in a well. The search met a minimum in which the gas has broken, 0.96 eV under the free gas in r²SCAN+rVV10, which includes any change in the sheet's own form. In it, H₂ has no bond to the sheet. The barrier to that wasn't calculated. At the bonded minimum the guest has pulled one of the sheet's atoms from its place. At the top the sheet's bonds are 0.20 Å longer in all than when it is empty. By a fit across our cases, that alone lowers RPBE+D3(0)'s value by about 0.2 eV, as the sheet isn't at its own lattice constant, so the spread here isn't that of the fully relaxed methods.", "r²SCAN+rVV10": -0.279, "HSE06+D3(BJ)": -0.169, "rev-vdW-DF2": -0.239, "RPBE+D3(0)": -0.306}, {"member": "HF", "note": "In r²SCAN+rVV10 the top lies under the free gas, so it's a barrier only to a molecule that has settled in a well.", "r²SCAN+rVV10": -0.299, "HSE06+D3(BJ)": -0.201, "rev-vdW-DF2": -0.24, "RPBE+D3(0)": -0.243}, {"member": "Ne", "note": "At the top the sheet's bonds are 0.14 Å longer in all than when it is empty. By a fit across our cases, that alone lowers RPBE+D3(0)'s value by about 0.1 eV, as the sheet isn't at its own lattice constant, so the spread here isn't that of the fully relaxed methods.", "r²SCAN+rVV10": 0.021, "HSE06+D3(BJ)": 0.113, "rev-vdW-DF2": 0.047, "RPBE+D3(0)": -0.018}, {"member": "CO", "note": "At the top the sheet's bonds are 0.36 Å longer in all than when it is empty. By a fit across our cases, that alone lowers RPBE+D3(0)'s value by about 0.3 eV, as the sheet isn't at its own lattice constant, so the spread here isn't that of the fully relaxed methods.", "r²SCAN+rVV10": 0.168, "HSE06+D3(BJ)": 0.281, "rev-vdW-DF2": 0.138, "RPBE+D3(0)": -0.036}, {"member": "N₂", "note": "At the top the sheet's bonds are 0.38 Å longer in all than when it is empty. By a fit across our cases, that alone lowers RPBE+D3(0)'s value by about 0.3 eV, as the sheet isn't at its own lattice constant, so the spread here isn't that of the fully relaxed methods.", "r²SCAN+rVV10": 0.197, "HSE06+D3(BJ)": 0.308, "rev-vdW-DF2": 0.151, "RPBE+D3(0)": -0.013}, {"member": "NO", "note": "At the top the sheet's bonds are 0.32 Å longer in all than when it is empty. By a fit across our cases, that alone lowers RPBE+D3(0)'s value by about 0.3 eV, as the sheet isn't at its own lattice constant, so the spread here isn't that of the fully relaxed methods.", "r²SCAN+rVV10": 0.055, "HSE06+D3(BJ)": 0.197, "rev-vdW-DF2": 0.034, "RPBE+D3(0)": -0.077}, {"member": "O₂", "note": "The search met a minimum in which the gas has bonded to the sheet, 2.07 eV under the free gas in r²SCAN+rVV10, which includes any change in the sheet's own form. The barrier to that wasn't calculated. At the bonded minimum the guest has pulled one of the sheet's atoms from its place. At the top the sheet's bonds are 0.29 Å longer in all than when it is empty. By a fit across our cases, that alone lowers RPBE+D3(0)'s value by about 0.2 eV, as the sheet isn't at its own lattice constant, so the spread here isn't that of the fully relaxed methods.", "r²SCAN+rVV10": 0.049, "HSE06+D3(BJ)": 0.2, "rev-vdW-DF2": 0.037, "RPBE+D3(0)": -0.069}, {"member": "H₂S", "note": "At the top the sheet's bonds are 0.54 Å longer in all than when it is empty. By a fit across our cases, that alone lowers RPBE+D3(0)'s value by about 0.4 eV, as the sheet isn't at its own lattice constant, so the spread here isn't that of the fully relaxed methods.", "r²SCAN+rVV10": 0.281, "HSE06+D3(BJ)": 0.375, "rev-vdW-DF2": 0.188, "RPBE+D3(0)": -0.01}, {"member": "HCl", "note": "At the top the sheet's bonds are 0.49 Å longer in all than when it is empty. By a fit across our cases, that alone lowers RPBE+D3(0)'s value by about 0.4 eV, as the sheet isn't at its own lattice constant, so the spread here isn't that of the fully relaxed methods.", "r²SCAN+rVV10": 0.187, "HSE06+D3(BJ)": 0.304, "rev-vdW-DF2": 0.116, "RPBE+D3(0)": -0.068}, {"member": "Ar", "note": "At the top the sheet's bonds are 0.41 Å longer in all than when it is empty. By a fit across our cases, that alone lowers RPBE+D3(0)'s value by about 0.3 eV, as the sheet isn't at its own lattice constant, so the spread here isn't that of the fully relaxed methods.", "r²SCAN+rVV10": 0.238, "HSE06+D3(BJ)": 0.355, "rev-vdW-DF2": 0.175, "RPBE+D3(0)": 0.036}, {"member": "CO₂", "note": "At the top the sheet's bonds are 0.30 Å longer in all than when it is empty. By a fit across our cases, that alone lowers RPBE+D3(0)'s value by about 0.2 eV, as the sheet isn't at its own lattice constant, so the spread here isn't that of the fully relaxed methods.", "r²SCAN+rVV10": 0.024, "HSE06+D3(BJ)": 0.178, "rev-vdW-DF2": 0.032, "RPBE+D3(0)": -0.098}, {"member": "Cl₂", "note": "The search met a minimum in which the gas has broken, 2.71 eV under the free gas in r²SCAN+rVV10, which includes any change in the sheet's own form. In it, HCl has no bond to the sheet. The barrier to that wasn't calculated. At the bonded minimum the guest has pulled one of the sheet's atoms from its place. At the top the sheet's bonds are 0.46 Å longer in all than when it is empty. By a fit across our cases, that alone lowers RPBE+D3(0)'s value by about 0.4 eV, as the sheet isn't at its own lattice constant, so the spread here isn't that of the fully relaxed methods.", "r²SCAN+rVV10": 0.148, "HSE06+D3(BJ)": 0.247, "rev-vdW-DF2": 0.069, "RPBE+D3(0)": -0.071}, {"member": "Kr", "note": "At the top the sheet's bonds are 0.51 Å longer in all than when it is empty. By a fit across our cases, that alone lowers RPBE+D3(0)'s value by about 0.4 eV, as the sheet isn't at its own lattice constant, so the spread here isn't that of the fully relaxed methods.", "r²SCAN+rVV10": 0.37, "HSE06+D3(BJ)": 0.48, "rev-vdW-DF2": 0.28, "RPBE+D3(0)": 0.1}, {"member": "Xe", "note": "At the top the sheet's bonds are 0.63 Å longer in all than when it is empty. By a fit across our cases, that alone lowers RPBE+D3(0)'s value by about 0.5 eV, as the sheet isn't at its own lattice constant, so the spread here isn't that of the fully relaxed methods.", "r²SCAN+rVV10": 0.6, "HSE06+D3(BJ)": 0.68, "rev-vdW-DF2": 0.47, "RPBE+D3(0)": 0.26}]}, {"quantity": "the lowest unbonded minimum that was found at the opening before any hump of the way through, from above, over the free gas and the empty sheet (negative where it binds), in eV", "methods_and_checks": ["Plane-wave PAW DFT in VASP 6.6.1, on a neutral, free-standing sheet. r²SCAN+rVV10 (in TaS₂ and NbS₂, rev-vdW-DF2) relaxed the minima and paths, which the learned potential PET-MAD-S 1.6 proposed, and the other functionals are single points at its structures. Energies are static, with no zero-point terms. This kind missed four of its five marks against measurements, in r²SCAN+rVV10, one of them only for want of two rates. The barriers out of bilayer silica's cage for Ar, Kr and Xe are 1% under, 11% over and 22% over those that we infer from release temperatures on Ru (Zhong et al., Adv. Funct. Mater. 29, 1806583), so their rise from Ar to Xe is 57% too steep. Ten wells on graphene are 19% deeper in all than values scaled from graphite's, and neon's twice as deep. Three wells' heights are within 4%. Of twelve measured limits on rates through perfect sheets, ten are met, and for two we have no rate. We found no measured barrier for a known vacancy, boundary or hole, so those are unchecked. The search can miss a lower path or minimum. Eight random cases were searched again, harder and from another seed: seven gave the same within 2 meV, and one a top 16% higher. In cells 1.8 times as large, three cases on graphene and h-BN had tops and wells within 7%. The other functionals are at the main one's lattice constant, so part of their spread is strain. In graphene and h-BN, RPBE gains about 0.8 eV for each Å by which the sheet's bonds lengthen in all, which can be most of a low barrier, and rev-vdW-DF2 a third of that. On the chalcogenides that turns the relaxations' noise into up to 0.01 eV, or all of helium's well. "], "members": [{"member": "H₂", "r²SCAN+rVV10": -0.057, "HSE06+D3(BJ)": -0.063, "rev-vdW-DF2": -0.069, "RPBE+D3(0)": -0.104}, {"member": "He", "r²SCAN+rVV10": -0.012, "HSE06+D3(BJ)": -0.011, "rev-vdW-DF2": -0.025, "RPBE+D3(0)": -0.042}, {"member": "CH₄", "r²SCAN+rVV10": -0.142, "HSE06+D3(BJ)": -0.116, "rev-vdW-DF2": -0.15, "RPBE+D3(0)": -0.212}, {"member": "NH₃", "r²SCAN+rVV10": -0.33, "HSE06+D3(BJ)": -0.29, "rev-vdW-DF2": -0.33, "RPBE+D3(0)": -0.38}, {"member": "H₂O", "r²SCAN+rVV10": -0.37, "HSE06+D3(BJ)": -0.3, "rev-vdW-DF2": -0.34, "RPBE+D3(0)": -0.37}, {"member": "HF", "r²SCAN+rVV10": -0.35, "HSE06+D3(BJ)": -0.25, "rev-vdW-DF2": -0.31, "RPBE+D3(0)": -0.33}, {"member": "Ne", "r²SCAN+rVV10": -0.065, "HSE06+D3(BJ)": -0.026, "rev-vdW-DF2": -0.04, "RPBE+D3(0)": -0.056}, {"member": "CO", "r²SCAN+rVV10": -0.14, "HSE06+D3(BJ)": -0.148, "rev-vdW-DF2": -0.13, "RPBE+D3(0)": -0.148}, {"member": "N₂", "r²SCAN+rVV10": -0.119, "HSE06+D3(BJ)": -0.109, "rev-vdW-DF2": -0.13, "RPBE+D3(0)": -0.166}, {"member": "NO", "r²SCAN+rVV10": -0.17, "HSE06+D3(BJ)": -0.14, "rev-vdW-DF2": -0.147}, {"member": "O₂", "r²SCAN+rVV10": -0.12, "HSE06+D3(BJ)": -0.073, "rev-vdW-DF2": -0.107, "RPBE+D3(0)": -0.118}, {"member": "H₂S", "r²SCAN+rVV10": -0.25, "HSE06+D3(BJ)": -0.237, "rev-vdW-DF2": -0.255, "RPBE+D3(0)": -0.3}, {"member": "HCl", "r²SCAN+rVV10": -0.242, "HSE06+D3(BJ)": -0.207, "rev-vdW-DF2": -0.243, "RPBE+D3(0)": -0.294}, {"member": "Ar", "r²SCAN+rVV10": -0.107, "HSE06+D3(BJ)": -0.098, "rev-vdW-DF2": -0.093, "RPBE+D3(0)": -0.097}, {"member": "CO₂", "r²SCAN+rVV10": -0.228, "HSE06+D3(BJ)": -0.174, "rev-vdW-DF2": -0.201, "RPBE+D3(0)": -0.238}, {"member": "Cl₂", "r²SCAN+rVV10": -0.293, "HSE06+D3(BJ)": -0.207, "rev-vdW-DF2": -0.303, "RPBE+D3(0)": -0.274}, {"member": "Kr", "r²SCAN+rVV10": -0.125, "HSE06+D3(BJ)": -0.123, "rev-vdW-DF2": -0.122, "RPBE+D3(0)": -0.132}, {"member": "Xe", "r²SCAN+rVV10": -0.159, "HSE06+D3(BJ)": -0.191, "rev-vdW-DF2": -0.147, "RPBE+D3(0)": -0.148}]}]}